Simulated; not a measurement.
{"formula": "FeAl3", "space_group": "P4_2/mnm", "property": "point defect", "of": {"defect": "Al vacancy", "site": ["Al", "4c", 0, 0.5, 0]}, "method": {"name": "DD-RSH-CAM supercell at one k-point, with the atoms held where r²SCAN left them after a search in PBEsol, and corrected for its size", "program": "VASP 6.6.1, with our DFT code for the band gap and the permittivities, and pydefect 0.10.1 for the correction"}, "notes": ["The remaining notes are on the crystal's structure and ground state.", "r²SCAN puts the magnetic metals Cr, Fe and Co too low in energy beside many of their compounds, so one that has been made can seem unstable, most of all where that element is among its competing phases.", "In an intermetallic compound, boride, carbide or silicide of a transition metal, the gap in r²SCAN can be too wide as well as too narrow."], "caution": "Some of these results are doubtful; see the notes after them.", "values": {"host_band_gap_eV": 0.65}, "structure": {"cell": {"a": 6.239, "c": 6.265}, "sites": [["Fe", "4f", 0.1544, 0.1544, 0], ["Al", "4c", 0, 0.5, 0], ["Al", "8j", 0.344, 0.344, 0.2628]], "relaxed_in": "r²SCAN", "starting_structure": "a calculated one from the Alexandria database"}, "ground_state": {"method": "r²SCAN", "program": "our DFT code", "energy_above_hull_meV_per_atom": 19, "magnetic_order": "none"}, "notes_on_the_results": {"notes": ["Charges from +3 to −3 were calculated, in a supercell of 64 atoms whose images lie 10.8 Å apart. There, at one mean-value k-point, away from Γ, VASP relaxed 16 defect structures with PBEsol, and then, with r²SCAN, the best at each charge that the defect held. A relaxation stops, often at its first step in the second functional, once it is predicted to gain under 4 meV more in the first or 8 meV in the second, and that gain is counted. One that runs out of steps may have up to 50 meV left. The size correction (after Kumagai and Oba) uses a static permittivity of 34 to 53 by axis. Of two sites it is on the one that is lowest at a charge of +1, by 0.37 eV in PBEsol. Its other charges were started only there, and on another site its levels may differ.", "VASP then ran DD-RSH-CAM on five of the defect's structures and on the perfect cell, with the atoms held. Those are the states that were stable in r²SCAN or might become so, and the hybrid hasn't tested any other charge. The valence-band top is the perfect cell's highest level, moved by r²SCAN's step from its k-point to the true top, and the gap of 0.6 eV is DD-RSH-CAM's by our DFT code. DD-RSH-CAM's share of exact exchange falls from 100% at short range to 5% at long range, which is the inverse of the crystal's electronic permittivity, and is half way between at 0.4 Å. Where a band edge is made of d levels whose shell isn't full, DD-RSH-CAM's gap can be far too wide: by 1 to 3 eV in the monoxides from MnO to NiO (Liu et al., 2020, J. Phys.: Condens. Matter 32, 015502). In our tests it is 0.7 eV too wide in TiO₂, whose shell is empty, and in LiCoO₂, whose cobalt has no moment, it is 6.5 eV where HSE06 gives 4.2.", "As the Fermi level rises through the gap, the defect's charge seems to go from +3 to −1, then −3. (+3/−1) isn't settled: at a charge of +2, its electron might trap itself in so polar a crystal, and no distortion that would trap it was calculated. The charge of −1 may not be stable at all, since the state at a charge of +1 may lie lower. (−1/−3) isn't settled, and came out 0.46 eV above the valence-band top and 0.19 eV below the conduction-band bottom. It takes more than one electron at once, and there the charge −2 lies at most 0.19 eV higher (which is what a free electron adds to the charge of −1), so the size of any negative U isn't known.", "Counting from the valence-band top, the study from r²SCAN's energies, in HSE06's gap of 0.7 eV, has (0/−1) not settled; (−1/−2) not settled. Not all of that study's levels are settled.", "At a charge of −1, its 2 nearest Fe (at first 2.36 Å away) move about 0.15 Å outwards, and its 8 nearest Al (at first 2.79 to 2.87 Å away) move about 0.1 Å inwards. At a charge of +3, its 2 nearest Fe (at first 2.36 Å away) move about 0.2 Å outwards, and its 8 nearest Al (at first 2.79 to 2.87 Å away) move about 0.1 Å inwards. At a charge of −3, its 2 nearest Fe (at first 2.36 Å away) move about 0.15 Å outwards, and its 8 nearest Al (at first 2.79 to 2.87 Å away) move about 0.1 Å inwards.", "In DD-RSH-CAM some of the charge is in a band at a charge of +2 and −2, so those are left out.", "At a charge of +3, DD-RSH-CAM leaves a force of 0.9 eV/Å, net of any in the perfect cell, on an atom, so that state might gain up to some tenths of an eV by relaxing.", "That near the conduction-band bottom, and at so high a charge, (−1/−3) may not lie in the gap at all, given the error of the correction for the cell's size.", "These further numbers aren't settled. A state at a charge of +2 isn't counted, since some of the charge is in a band. If it is counted, then by DD-RSH-CAM's own states, at +3, +2, −1, −2 and −3, (+3/+2) lies 26.23 eV inside the valence band, and the charge is +2 throughout the gap. A level so far inside a band says little of the defect, since one of its two states is then far from the lowest at its charge. The energy of so spread an electron depends on the cell. At its one k-point, the perfect crystal's lowest empty level lies 0.33 eV above the conduction-band bottom, and the electron gains up to 0.10 eV by exchange with itself.", "The study in r²SCAN has these doubts, which the hybrid hasn't tested. A separate search, for the crystal's doping limits, found this defect lower, with a formation energy at the valence-band top of 3.07 eV at a charge of +3 and 3.03 eV at +1, though perhaps on another site. So a stable charge or a level may be missing or wrong here."], "on_the_method": {"known_error": "This sort of defect wasn't checked systematically, but donors' levels deeper than 0.1 eV were 0.4 eV from measured ones on average, and anion vacancies' 0.2 eV."}}, "run_times": {"this_property": ["Our DFT code, r²SCAN DFPT permittivity and Born charges with their ground state (16 atoms, 5×5×5 k-mesh, further k-points of its own for the field's response): 20 s on 16 vCPUs (AMD EPYC).", "Our DFT code, RPA@r²SCAN dielectric matrix at one q-point with its ground state (16 atoms, 2 k-points, 1,017 empty bands, 150 eV screening cutoff): 24 s on 16 vCPUs (Intel Xeon).", "Our DFT code, DD-RSH-CAM single point (16 atoms, 54 k-points): 52 s on 16 vCPUs (Intel Xeon).", "Our DFT code, DD-RSH-CAM's screened stand-in single point with band energies (16 atoms, 54 k-points, bands at 3 k-points): 47 s on 16 vCPUs (AMD EPYC).", "Our DFT code, r²SCAN single point (16 atoms, 36 k-points): 6 s on 4 vCPUs (Intel Xeon Platinum 8488C).", "Our DFT code, HSE06 single point with band energies (16 atoms, 54 k-points, bands at 3 k-points): 60 s on 16 vCPUs (Intel Xeon).", "Our DFT code, r²SCAN single point with band energies (16 atoms, 5×5×5 k-mesh, bands at 4 k-points): 8 s on 4 vCPUs (Intel Xeon 6975P-C).", "Our DFT code, r²SCAN DFPT Γ-point phonons, permittivity and Born charges with their ground state (16 atoms, 5×5×5 k-mesh, further k-points of its own for the field's response): 42 s on 16 vCPUs (AMD EPYC).", "pydefect, finite-size charge corrections, 25 runs: 2 to 4 s each on 4 vCPUs (Intel Xeon), summing to 70 s.", "Its runs, timed or not, include those on the perfect crystal, and the semilocal search for the defect's structures."]}}